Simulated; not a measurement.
{"formula": "ZnAlON", "space_group": "Pca2_1", "property": "electronic permittivity and Born charges", "method": {"name": "HSE06 perturbation theory, with the ions held, on the structure from r²SCAN", "program": "dft", "known_error": "In our tests of HSE06 on 19 crystals without moments, the electronic permittivity was typically 2% from the measured one, and at worst 35% too low."}, "notes": ["The indices and the reflectance, at normal incidence, hold well below the gap and above the vibrations, and the polarisability is by Clausius and Mossotti's relation. A single permittivity is a mean over directions, and the single index and the reflectance follow from the mean electronic permittivity. The principal indices are listed lowest first, and the birefringence is their spread.", "Tensors have x along a and y in the plane of a and b, and a Born tensor is that of the atom at its site's listed position, with a row for each direction of the field.", "The structure's stability wasn't tested in HSE06.", "The remaining notes are on the crystal's structure and ground state.", "The gap in r²SCAN is typically 20 to 30% too narrow, by our tests."], "caution": "Some of these results are doubtful; see the notes after them.", "values": {"electronic_permittivity": 3.96, "refractive_index": 1.99, "principal_refractive_indices": [1.89, 2.03, 2.043], "birefringence": 0.153, "reflectance_below_the_gap": 0.109, "electronic_polarisability_Å3_per_formula_unit": 5.69, "electronic_permittivity_tensor": [[4.12, 0, 0], [0, 3.57, 0], [0, 0, 4.18]], "born_charges_e": [{"site": "Zn", "mean": 1.69, "tensor": [[1.92, 0.48, 0.22], [0.26, 1.16, -0.21], [0.29, -0.35, 1.98]]}, {"site": "Al", "mean": 2.72, "tensor": [[2.53, -0.24, -0.12], [-0.16, 3.14, 0], [-0.1, 0.02, 2.51]]}, {"site": "O", "mean": -2.09, "tensor": [[-2.04, -0.39, 0.1], [-0.36, -2.12, -0.3], [0.16, -0.25, -2.1]]}, {"site": "N", "mean": -2.33, "tensor": [[-2.41, 0.01, -0.05], [0.19, -2.18, 0.09], [0.01, -0.01, -2.38]]}]}, "structure": {"cell": {"a": 5.38, "b": 7.073, "c": 5.049}, "sites": [["Zn", "4a", 0.1588, 0.0651, 0], ["Al", "4a", 0.0774, 0.6168, 0.1065], ["O", "4a", 0.1296, 0.5533, 0.7621], ["N", "4a", 0.0265, 0.1465, 0.6612]], "relaxed_in": "r²SCAN", "starting_structure": "a calculated one from the Open Quantum Materials Database"}, "ground_state": {"method": "r²SCAN", "program": "dft", "energy_above_hull_meV_per_atom": 65, "magnetic_order": "none"}, "notes_on_the_results": {"notes": ["Those differ slightly, which adds to the error of any difference between the runs, and can by itself fail a check.", "The field's k-mesh was a little too coarse. So HSE06's response is corrected by two thirds of the change that r²SCAN shows from that mesh to a converged one, since HSE06's electronic permittivity changed by about that share in our tests. Uncorrected, the mean electronic permittivity is 3.90.", "The remaining notes are on the crystal's structure and ground state.", "The crystal lies 65 meV per atom above another structure of this formula, one from OQMD in space group Pmc2_1."]}, "run_times": {"this_property": ["HSE06 single point (16 atoms, 24 k-points): 12 s on 16 vCPUs (AMD EPYC).", "HSE06 DFPT permittivity and Born charges with their ground state (16 atoms, 24 k-points): 7.3 min on 16 vCPUs (AMD EPYC).", "r²SCAN DFPT permittivity and Born charges with their ground state (16 atoms, 24 k-points): 1.7 min on 4 vCPUs (AMD EPYC).", "r²SCAN DFPT permittivity and Born charges with their ground state (16 atoms, 72 k-points, further k-points of its own for the field's response): 19 s on 16 vCPUs (AMD EPYC).", "Together these used 2.2 vCPU-hours."]}}